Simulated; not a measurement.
{"formula": "Cs2YAcS4", "space_group": "P2/m", "property": "Bader charges", "method": {"name": "r²SCAN+rVV10, with Bader's analysis of the density", "program": "our DFT code", "known_error": "In our tests on over 100 crystals, our DFT code's and VASP's mean charges of an element differed by 0.01 e in the median, and by about 0.3 e at most, in perchlorates, where our DFT code's match a calculation with all the electrons."}, "notes": ["A Bader charge is not an oxidation state: in a salt it's usually smaller, and in an alloy it also counts how the atoms share the space.", "Our own script averages the atoms' charges, and gives any maximum of the density on a bond between two like atoms of a non-metal or metalloid to those atoms.", "The values leave out spin–orbit coupling.", "The remaining notes are on the crystal's structure and ground state.", "The gap in r²SCAN+rVV10 is typically 20 to 30% too narrow, by our tests."], "values": {"mean_charges_e": {"Cs": 0.79, "Y": 2.05, "Ac": 2.05, "S": -1.42}, "mean_basin_volumes_Å3": {"Cs": 37.3, "Y": 15.3, "Ac": 24.7, "S": 34.6}}, "structure": {"cell": {"a": 7.393, "b": 4.256, "c": 8.409, "beta": 106.87}, "sites": [["Cs", "1a", 0, 0, 0], ["Cs", "1e", 0.5, 0.5, 0], ["Y", "1f", 0, 0.5, 0.5], ["Ac", "1g", 0.5, 0, 0.5], ["S", "2m", 0.2118, 0, 0.685], ["S", "2n", 0.2502, 0.5, 0.3085]], "relaxed_in": "r²SCAN+rVV10", "starting_structure": "a calculated one from the Alexandria database"}, "ground_state": {"method": "r²SCAN+rVV10", "program": "our DFT code", "energy_above_hull_meV_per_atom": 27, "magnetic_order": "none"}, "run_times": {"this_property": ["Our DFT code, r²SCAN+rVV10 single point with Bader charges (8 atoms, 160 k-points): 51 s on 4 vCPUs (Intel Xeon)."]}}